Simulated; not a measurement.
{"formula": "Er", "space_group": "P6_3/mmc", "property": "relaxed structure and ground state", "method": {"name": "r²SCANh", "program": "our DFT code", "in_general": "The crystal is relaxed with density functional theory in our DFT code, a plane-wave PAW code, using r²SCANh, a hybrid of r²SCAN with a tenth of exact exchange, with spin. DFT starts from a learned potential's guess (PET-MAD or PET-OMat) where that lies near the starting structure, and from the starting structure too where the guess goes far. A few collinear magnetic orders are tried wherever a moment survives, and the relaxation keeps the starting symmetry unless such an order lowers it. All this is at 0 K, for perfectly ordered crystals, without zero-point energy, spin–orbit coupling, a Hubbard U or long-range dispersion forces. Here r²SCAN relaxes each crystal first and searches its magnetic orders. r²SCANh then relaxes it again on a coarser k-mesh, and its energy is corrected to the usual mesh by the change that r²SCAN shows between the two. That leaves an error of about 2 meV per atom in an insulator, and up to 20 in a metal. Where both functionals give a crystal no moments and a gap of over 0.15 eV, and r²SCAN shows that the coarser mesh displaces its structure, that is corrected in the same way.", "caveats": ["In a magnetic alloy or element, r²SCANh has several states of the d orbitals, and one of lower symmetry may lie below this one. In our tests in HSE06 one did in four of eight such metals, by 0.04 to 0.21 eV per atom. Opposed spins can themselves lower the symmetry and reach such a state, so the difference between the two orders may be off by as much.", "Holding 4f in the core can leave false steps in formation energy against La and Lu, which keep it in the valence. We haven't measured them in r²SCANh. A frozen 4f shell overstates the lanthanides' contraction. In our r²SCAN tests against measured cells, insulators' volumes were typically 2% too large with Pr or Nd and 1 to 2% too small with Dy to Tm, against 0.5% too large with Y, La or Lu.", "Our PAW files hold the 4f electrons of Er in the core, as those of a trivalent ion, so its 4f moments and levels are left out unless a method treats that shell by name."]}, "notes": ["Er is calculated as trivalent, with its 4f electrons held in the core, so their moment and levels are left out. Its PAW file is pslibrary's, regenerated by Quantum ESPRESSO 7.5's atomic code with an added f projector that was set by agreement with VASP.", "Holding 4f in the core can leave false steps in formation energy against La and Lu, which keep it in the valence. We haven't measured them in r²SCANh. A frozen 4f shell overstates the lanthanides' contraction. In our r²SCAN tests against measured cells, insulators' volumes were typically 2% too large with Pr or Nd and 1 to 2% too small with Dy to Tm, against 0.5% too large with Y, La or Lu.", "In a magnetic alloy or element, r²SCANh has several states of the d orbitals, and one of lower symmetry may lie below this one. In our tests in HSE06 one did in four of eight such metals, by 0.04 to 0.21 eV per atom. Opposed spins can themselves lower the symmetry and reach such a state, so the difference between the two orders may be off by as much.", "r²SCANh began from r²SCAN's result, and ran on a coarser k-mesh. Its energy is corrected to the usual mesh by the change that r²SCAN shows between the two, which in a metal leaves it uncertain by 5 to 20 meV per atom."], "structure": {"cell": {"a": 3.557, "c": 5.744}, "sites": [["Er", "2c", "1/3", "2/3", 0.25]], "relaxed_in": "r²SCANh", "starting_structure": "a measured one from the Crystallography Open Database", "before_relaxation": {"space_group": "P6_3/mmc", "cell": {"a": 3.559, "c": 5.587}, "sites": [["Er", "2c", "1/3", "2/3", 0.25]]}}, "values": {"volume_Å3_per_atom": 31.47, "density_g_per_cm3": 8.82, "formation_energy_eV_per_atom": 0.001, "band_gap_eV": 0.0, "magnetic_order_without_4f_moments": "ferromagnetic", "net_spin_moment_without_4f_moments_μB_per_formula_unit": 0.7, "largest_atomic_spin_moment_without_4f_moments_μB": 0.4}, "measured": ["Measured at an unlisted temperature: a = 3.559 Å and c = 5.587 Å (Spedding et al., Acta Crystallographica, 1956; COD 9010995). The relaxed volume is 2.7% larger."], "notes_on_the_results": {"notes": ["Relaxed Er: space group P6_3/mmc, 2 atoms in the primitive cell, 31.47 Å³ per atom, 8.82 g/cm³", "Neighbours: Er has 12 Er (6 at 3.53 and 6 at 3.56 Å) [anticuboctahedron].", "Formation energy: 0.001 eV per atom, from hcp Er (space group P6_3/mmc, with weak ferromagnetic 5d moments in r²SCANh).", "Magnetism: undecided, since its best parallel and opposed orders are too close to rank. The results here are for the one that is ferromagnetic, with a net moment of 0.70 μB per formula unit (μ₀M = 0.258 T). The moments within atomic spheres, whose radii are about 0.4 of each atom's shortest bond and so grow with it, are Er 0.40 μB. Er's 4f moment is left out, since its 4f electrons are held in the core. r²SCAN searched the magnetic orders from seven collinear starts, and its best with opposed spins was then relaxed in r²SCANh too. In r²SCANh that lies 13.7 meV per Er above parallel spins, give or take 20 on these k-meshes, which is too little to rank them. In r²SCAN itself, the best order with opposed spins lies 6.2 meV per Er above parallel spins.", "r²SCAN had relaxed the crystal to 31.12 Å³ per atom.", "Band gap (r²SCANh): none, so it is a metal."]}, "run_times": {"this_calculation": ["Our DFT code, r²SCAN single point, 16 runs: from 8 s (2 atoms, 1,152 k-points, light settings) to 37 s (4 atoms, 576 k-points, spin-polarised, light settings) on 4 vCPUs, summing to 4.6 min.", "Our DFT code, r²SCAN single point (4 atoms, 1,800 k-points, spin-polarised): 10 s on 16 vCPUs (AMD EPYC).", "Our DFT code, r²SCAN relaxation, 3 runs (2 atoms): from 8 s (1,764 k-points, 4 steps) to 29 s (1,764 k-points, spin-polarised, 5 steps) on 4 vCPUs (Intel Xeon), summing to 59 s.", "Our DFT code, r²SCAN relaxation, 5 runs (spin-polarised): from 6 s (4 atoms, 484 k-points, 6 steps) to 21 s (2 atoms, 4,332 k-points, 5 steps) on 16 vCPUs (Intel Xeon), summing to 57 s.", "Our DFT code, r²SCANh single point, 2 runs (spin-polarised): 3.0 min (4 atoms, 484 k-points) and 3.5 min (2 atoms, 968 k-points) on 16 vCPUs (AMD EPYC).", "Our DFT code, r²SCANh relaxation, 2 runs (spin-polarised): 6.0 min (2 atoms, 968 k-points, 3 steps) and 14 min (4 atoms, 484 k-points, 4 steps) on 16 vCPUs.", "Together these used 7.7 vCPU-hours."]}}